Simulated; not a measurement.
{"series": "Monolayers of SnS's type, with Sn and S above, Sn and X below", "what_changes": "the element X", "about": "These values are gathered from the members' own records, and the series may have further members that aren't given here. A pair of members is compared in the methods that have both. The methods disagree on it if two put it in opposite orders, each by more than any stated margin, and it's otherwise too close to tell if one is within that margin. Signs are counted likewise. A percentage is null where the mean size is within the margin. Agreement between methods doesn't show that they're right.", "quantities": [{"quantity": "the size of the polarisation along x, in pC/m", "methods_and_checks": ["Plane-wave PAW DFT in VASP, for free-standing layers with static nuclei, each in its method's own structure. Any values in HSE06 or the RPA are instead single points on the r²SCAN+rVV10 structures. Each layer's type of structure is assumed, and it may never have been made in that form. The layer has two puckered planes, in a rectangular cell of 4 atoms. Its polar shift is the metals' along x (armchair), against the chalcogens that they face across the layer. The barrier is the top of the path over the polar form, with that form's lattice held. A free lattice could instead turn its polar axis by way of the form with the shift along the diagonal, which lies far lower. Polarisations, energies and gaps weren't checked against measurements. r²SCAN+rVV10's polar displacements are 21% off those measured in bulk crystals."], "members": [{"member": "SnS", "r²SCAN+rVV10": 343.0, "r²SCAN": 385.0, "PBEsol": 138.0, "LDA": 113.0, "HSE06": 341.0}, {"member": "Sn₂SSe (Sn and S above, Sn and Se below)", "note": "In PBEsol and LDA its energies are single points with 20×20 k-points, which is finer than in most cases.", "r²SCAN+rVV10": 333.0, "r²SCAN": 373.0, "PBEsol": 177.0, "LDA": 172.0, "HSE06": 331.0}, {"member": "Sn₂STe (Sn and S above, Sn and Te below)", "note": "In LDA its energies are single points with 20×20 k-points, which is finer than in most cases. Its own record lists a doubt.", "r²SCAN+rVV10": 336.0, "r²SCAN": 365.0, "PBEsol": 250.0, "LDA": 254.0, "HSE06": 332.0}], "agreement": {"margin": 2.0, "all methods": {"on_each_member's_sign": {"agree": 3, "disagree": 0}, "on_each_pair's_order": {"agree": 0, "disagree": 3}}, "r²SCAN against r²SCAN+rVV10": {"on_each_member's_sign": {"agree": 3, "disagree": 0}, "on_each_pair's_order": {"agree": 2, "disagree": 1}, "mean_difference": 37.0, "mean_absolute_difference_as_percent_of_the_mean_size": 11.0, "mean_absolute_difference_in_changes_between_members_as_percent_of_their_mean_size": 130.0}, "PBEsol against r²SCAN+rVV10": {"on_each_member's_sign": {"agree": 3, "disagree": 0}, "on_each_pair's_order": {"agree": 1, "disagree": 2}, "mean_difference": -149.0, "mean_absolute_difference_as_percent_of_the_mean_size": 44.2, "mean_absolute_difference_in_changes_between_members_as_percent_of_their_mean_size": 1190.0}, "LDA against r²SCAN+rVV10": {"on_each_member's_sign": {"agree": 3, "disagree": 0}, "on_each_pair's_order": {"agree": 1, "disagree": 2}, "mean_difference": -158.0, "mean_absolute_difference_as_percent_of_the_mean_size": 46.7, "mean_absolute_difference_in_changes_between_members_as_percent_of_their_mean_size": 1480.0}, "HSE06 against r²SCAN+rVV10": {"on_each_member's_sign": {"agree": 3, "disagree": 0}, "on_each_pair's_order": {"agree": 2, "disagree": 0, "too_close_to_tell": 1}, "mean_difference": -2.67, "mean_absolute_difference_as_percent_of_the_mean_size": 0.8, "mean_absolute_difference_in_changes_between_members_as_percent_of_their_mean_size": 20.0}}}, {"quantity": "the barrier to uniform reversal with the lattice held, in meV per cell", "methods_and_checks": ["Plane-wave PAW DFT in VASP, for free-standing layers with static nuclei, each in its method's own structure. Any values in HSE06 or the RPA are instead single points on the r²SCAN+rVV10 structures. Each layer's type of structure is assumed, and it may never have been made in that form. The layer has two puckered planes, in a rectangular cell of 4 atoms. Its polar shift is the metals' along x (armchair), against the chalcogens that they face across the layer. The barrier is the top of the path over the polar form, with that form's lattice held. A free lattice could instead turn its polar axis by way of the form with the shift along the diagonal, which lies far lower. Polarisations, energies and gaps weren't checked against measurements. r²SCAN+rVV10's polar displacements are 21% off those measured in bulk crystals."], "members": [{"member": "SnS", "r²SCAN+rVV10": 95.31, "r²SCAN": 163.43, "PBEsol": 2.04, "LDA": 0.76, "HSE06": 88.84, "RPA@PBEsol": 91.54}, {"member": "Sn₂SSe (Sn and S above, Sn and Se below)", "note": "In PBEsol and LDA its energies are single points with 20×20 k-points, which is finer than in most cases.", "r²SCAN+rVV10": 117.92, "r²SCAN": 193.12, "PBEsol": 8.27, "LDA": 6.62, "HSE06": 111.83}, {"member": "Sn₂STe (Sn and S above, Sn and Te below)", "note": "In LDA its energies are single points with 20×20 k-points, which is finer than in most cases. Its own record lists a doubt.", "r²SCAN+rVV10": 183.79, "r²SCAN": 258.76, "PBEsol": 59.74, "LDA": 53.36, "HSE06": 186.68}], "agreement": {"margin": 0.5, "all methods": {"on_each_member's_sign": {"agree": 3, "disagree": 0}, "on_each_pair's_order": {"agree": 3, "disagree": 0}}, "r²SCAN against r²SCAN+rVV10": {"on_each_member's_sign": {"agree": 3, "disagree": 0}, "on_each_pair's_order": {"agree": 3, "disagree": 0}, "mean_difference": 72.8, "mean_absolute_difference_as_percent_of_the_mean_size": 55.0, "mean_absolute_difference_in_changes_between_members_as_percent_of_their_mean_size": 8.0}, "PBEsol against r²SCAN+rVV10": {"on_each_member's_sign": {"agree": 3, "disagree": 0}, "on_each_pair's_order": {"agree": 3, "disagree": 0}, "mean_difference": -109.0, "mean_absolute_difference_as_percent_of_the_mean_size": 82.4, "mean_absolute_difference_in_changes_between_members_as_percent_of_their_mean_size": 34.8}, "LDA against r²SCAN+rVV10": {"on_each_member's_sign": {"agree": 3, "disagree": 0}, "on_each_pair's_order": {"agree": 3, "disagree": 0}, "mean_difference": -112.0, "mean_absolute_difference_as_percent_of_the_mean_size": 84.7, "mean_absolute_difference_in_changes_between_members_as_percent_of_their_mean_size": 40.6}, "HSE06 against r²SCAN+rVV10": {"on_each_member's_sign": {"agree": 3, "disagree": 0}, "on_each_pair's_order": {"agree": 3, "disagree": 0}, "mean_difference": -3.22, "mean_absolute_difference_as_percent_of_the_mean_size": 3.9, "mean_absolute_difference_in_changes_between_members_as_percent_of_their_mean_size": 10.6}}}, {"quantity": "the energy with no polar shift over the polar form's, on that form's lattice, in meV per cell", "methods_and_checks": ["Plane-wave PAW DFT in VASP, for free-standing layers with static nuclei, each in its method's own structure. Any values in HSE06 or the RPA are instead single points on the r²SCAN+rVV10 structures. Each layer's type of structure is assumed, and it may never have been made in that form. The layer has two puckered planes, in a rectangular cell of 4 atoms. Its polar shift is the metals' along x (armchair), against the chalcogens that they face across the layer. The barrier is the top of the path over the polar form, with that form's lattice held. A free lattice could instead turn its polar axis by way of the form with the shift along the diagonal, which lies far lower. Polarisations, energies and gaps weren't checked against measurements. r²SCAN+rVV10's polar displacements are 21% off those measured in bulk crystals."], "members": [{"member": "SnS", "r²SCAN+rVV10": 124.56, "r²SCAN": 232.14, "PBEsol": 2.2, "LDA": 0.85, "HSE06": 116.41}, {"member": "Sn₂SSe (Sn and S above, Sn and Se below)", "note": "In PBEsol and LDA its energies are single points with 20×20 k-points, which is finer than in most cases.", "r²SCAN+rVV10": 139.88, "r²SCAN": 234.69, "PBEsol": 13.9, "LDA": 11.03, "HSE06": 130.19}, {"member": "Sn₂STe (Sn and S above, Sn and Te below)", "note": "In LDA its energies are single points with 20×20 k-points, which is finer than in most cases. Its own record lists a doubt.", "r²SCAN+rVV10": 263.5, "r²SCAN": 352.15, "PBEsol": 102.32, "LDA": 89.57, "HSE06": 261.3}], "agreement": {"margin": 0.5, "all methods": {"on_each_member's_sign": {"agree": 3, "disagree": 0}, "on_each_pair's_order": {"agree": 3, "disagree": 0}}, "r²SCAN against r²SCAN+rVV10": {"on_each_member's_sign": {"agree": 3, "disagree": 0}, "on_each_pair's_order": {"agree": 3, "disagree": 0}, "mean_difference": 97.0, "mean_absolute_difference_as_percent_of_the_mean_size": 55.1, "mean_absolute_difference_in_changes_between_members_as_percent_of_their_mean_size": 13.6}, "PBEsol against r²SCAN+rVV10": {"on_each_member's_sign": {"agree": 3, "disagree": 0}, "on_each_pair's_order": {"agree": 3, "disagree": 0}, "mean_difference": -137.0, "mean_absolute_difference_as_percent_of_the_mean_size": 77.6, "mean_absolute_difference_in_changes_between_members_as_percent_of_their_mean_size": 27.9}, "LDA against r²SCAN+rVV10": {"on_each_member's_sign": {"agree": 3, "disagree": 0}, "on_each_pair's_order": {"agree": 3, "disagree": 0}, "mean_difference": -142.0, "mean_absolute_difference_as_percent_of_the_mean_size": 80.8, "mean_absolute_difference_in_changes_between_members_as_percent_of_their_mean_size": 36.1}, "HSE06 against r²SCAN+rVV10": {"on_each_member's_sign": {"agree": 3, "disagree": 0}, "on_each_pair's_order": {"agree": 3, "disagree": 0}, "mean_difference": -6.68, "mean_absolute_difference_as_percent_of_the_mean_size": 3.8, "mean_absolute_difference_in_changes_between_members_as_percent_of_their_mean_size": 5.4}}}, {"quantity": "the polar shift along x, in Å", "methods_and_checks": ["Plane-wave PAW DFT in VASP, for free-standing layers with static nuclei, each in its method's own structure. Any values in HSE06 or the RPA are instead single points on the r²SCAN+rVV10 structures. Each layer's type of structure is assumed, and it may never have been made in that form. The layer has two puckered planes, in a rectangular cell of 4 atoms. Its polar shift is the metals' along x (armchair), against the chalcogens that they face across the layer. The barrier is the top of the path over the polar form, with that form's lattice held. A free lattice could instead turn its polar axis by way of the form with the shift along the diagonal, which lies far lower. Polarisations, energies and gaps weren't checked against measurements. r²SCAN+rVV10's polar displacements are 21% off those measured in bulk crystals."], "members": [{"member": "SnS", "r²SCAN+rVV10": 0.427, "r²SCAN": 0.511, "PBEsol": 0.146, "LDA": 0.115}, {"member": "Sn₂SSe (Sn and S above, Sn and Se below)", "note": "In PBEsol and LDA its energies are single points with 20×20 k-points, which is finer than in most cases.", "r²SCAN+rVV10": 0.42, "r²SCAN": 0.499, "PBEsol": 0.195, "LDA": 0.181}, {"member": "Sn₂STe (Sn and S above, Sn and Te below)", "note": "In LDA its energies are single points with 20×20 k-points, which is finer than in most cases. Its own record lists a doubt.", "r²SCAN+rVV10": 0.455, "r²SCAN": 0.522, "PBEsol": 0.316, "LDA": 0.302}], "agreement": {"margin": 0.01, "all methods": {"on_each_member's_sign": {"agree": 3, "disagree": 0}, "on_each_pair's_order": {"agree": 2, "disagree": 1}}, "r²SCAN against r²SCAN+rVV10": {"on_each_member's_sign": {"agree": 3, "disagree": 0}, "on_each_pair's_order": {"agree": 2, "disagree": 0, "too_close_to_tell": 1}, "mean_difference": 0.0767, "mean_absolute_difference_as_percent_of_the_mean_size": 17.7, "mean_absolute_difference_in_changes_between_members_as_percent_of_their_mean_size": 48.6}, "PBEsol against r²SCAN+rVV10": {"on_each_member's_sign": {"agree": 3, "disagree": 0}, "on_each_pair's_order": {"agree": 2, "disagree": 0, "too_close_to_tell": 1}, "mean_difference": -0.215, "mean_absolute_difference_as_percent_of_the_mean_size": 49.5, "mean_absolute_difference_in_changes_between_members_as_percent_of_their_mean_size": 405.7}, "LDA against r²SCAN+rVV10": {"on_each_member's_sign": {"agree": 3, "disagree": 0}, "on_each_pair's_order": {"agree": 2, "disagree": 0, "too_close_to_tell": 1}, "mean_difference": -0.235, "mean_absolute_difference_as_percent_of_the_mean_size": 54.1, "mean_absolute_difference_in_changes_between_members_as_percent_of_their_mean_size": 454.3}}}, {"quantity": "the gap, in eV", "methods_and_checks": ["Plane-wave PAW DFT in VASP, for free-standing layers with static nuclei, each in its method's own structure. Any values in HSE06 or the RPA are instead single points on the r²SCAN+rVV10 structures. Each layer's type of structure is assumed, and it may never have been made in that form. The layer has two puckered planes, in a rectangular cell of 4 atoms. Its polar shift is the metals' along x (armchair), against the chalcogens that they face across the layer. The barrier is the top of the path over the polar form, with that form's lattice held. A free lattice could instead turn its polar axis by way of the form with the shift along the diagonal, which lies far lower. Polarisations, energies and gaps weren't checked against measurements. r²SCAN+rVV10's polar displacements are 21% off those measured in bulk crystals."], "members": [{"member": "SnS", "r²SCAN+rVV10": 1.862, "r²SCAN": 1.914, "PBEsol": 1.243, "PBEsol with spin–orbit coupling": 1.178, "LDA": 1.174, "HSE06": 2.206}, {"member": "Sn₂SSe (Sn and S above, Sn and Se below)", "note": "In PBEsol and LDA its energies are single points with 20×20 k-points, which is finer than in most cases.", "r²SCAN+rVV10": 1.558, "r²SCAN": 1.637, "PBEsol": 0.905, "PBEsol with spin–orbit coupling": 0.814, "LDA": 0.868, "HSE06": 1.814}, {"member": "Sn₂STe (Sn and S above, Sn and Te below)", "note": "In LDA its energies are single points with 20×20 k-points, which is finer than in most cases. Its own record lists a doubt.", "r²SCAN+rVV10": 1.059, "r²SCAN": 1.139, "PBEsol": 0.681, "PBEsol with spin–orbit coupling": 0.577, "LDA": 0.609, "HSE06": 1.232}], "agreement": {"margin": 0.02, "all methods": {"on_each_member's_sign": {"agree": 3, "disagree": 0}, "on_each_pair's_order": {"agree": 3, "disagree": 0}}, "r²SCAN against r²SCAN+rVV10": {"on_each_member's_sign": {"agree": 3, "disagree": 0}, "on_each_pair's_order": {"agree": 3, "disagree": 0}, "mean_difference": 0.0703, "mean_absolute_difference_as_percent_of_the_mean_size": 4.7, "mean_absolute_difference_in_changes_between_members_as_percent_of_their_mean_size": 3.5}, "PBEsol against r²SCAN+rVV10": {"on_each_member's_sign": {"agree": 3, "disagree": 0}, "on_each_pair's_order": {"agree": 3, "disagree": 0}, "mean_difference": -0.55, "mean_absolute_difference_as_percent_of_the_mean_size": 36.8, "mean_absolute_difference_in_changes_between_members_as_percent_of_their_mean_size": 34.2}, "PBEsol with spin–orbit coupling against r²SCAN+rVV10": {"on_each_member's_sign": {"agree": 3, "disagree": 0}, "on_each_pair's_order": {"agree": 3, "disagree": 0}, "mean_difference": -0.637, "mean_absolute_difference_as_percent_of_the_mean_size": 42.6, "mean_absolute_difference_in_changes_between_members_as_percent_of_their_mean_size": 32.6}, "LDA against r²SCAN+rVV10": {"on_each_member's_sign": {"agree": 3, "disagree": 0}, "on_each_pair's_order": {"agree": 3, "disagree": 0}, "mean_difference": -0.609, "mean_absolute_difference_as_percent_of_the_mean_size": 40.8, "mean_absolute_difference_in_changes_between_members_as_percent_of_their_mean_size": 29.9}, "HSE06 against r²SCAN+rVV10": {"on_each_member's_sign": {"agree": 3, "disagree": 0}, "on_each_pair's_order": {"agree": 3, "disagree": 0}, "mean_difference": 0.258, "mean_absolute_difference_as_percent_of_the_mean_size": 17.3, "mean_absolute_difference_in_changes_between_members_as_percent_of_their_mean_size": 21.3}}}]}